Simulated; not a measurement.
{"material": "Ti₃AlC₂ on GaN(0001)", "family": "contacts to nitride semiconductors", "design": {"semiconductor": "GaN", "face": "(0001)", "contact": "Ti3AlC2"}, "name": "Ti₃AlC₂ on GaN(0001)", "semiconductor": "GaN", "semiconductor_face": "(0001)", "contact": "Ti3AlC2", "contact_structure": "MAX phase", "contact_space_group": "P6_3/mmc", "spin": "none, so any magnetic order is left out", "terminating_element": null, "segregated_element": null, "method": "Periodic cells of alternating semiconductor and contact, each with two interfaces and its own orientation of the contact, which takes the strain. The learned potential PET-MAD chose each cell's endings and arrangement. Our DFT code then relaxed all but the semiconductor's middle in r²SCAN (PAW, 480 eV). A barrier joins r²SCAN's Fermi level to the bulk's HSE06 band edges through the electrostatic potential in that middle, with spin–orbit coupling in the valence edge. It is the named face's, and the interface energy is the mean of that face's and the opposite one's. The interface energy is against the bulk semiconductor and the strained contact, whose strain energy is the learned potential's, at the chemical potentials given, which are in the middle of any range that is left free, and against the pure element for any added atoms. That with no reservoir has each cell at the potentials that favour it least, of those that the two crystals allow. A relaxation has settled once its forces are under 0.12 eV/Å and the next step promises under 0.03 eV, or once they are under 0.35 eV/Å and two steps have gained under 0.03 eV.", "check_against_measurements": {"summary": "This method failed its comparison with measurements on such contacts. Against published electron barriers of 13 contacts on GaN and AlN, it was 1.16 eV off (root mean square), though studies of n-type and p-type layers differ by more than that among themselves. Within one study, the difference between two contacts was 1.00 eV off, which is worse than the 0.42 eV of predicting none. AlGaN₂, BN, most compounds and interface energies are unchecked. That comparison came before the search was made to favour stoichiometric faces, and a rerun of most of its cases was still worse than predicting none. The calculated gaps of GaN and AlN are 3.15 and 5.61 eV, against a measured 3.43 (Liu et al., MRS Proceedings) and 6.02 (Physical Review B 82, 075208, 2010). So these values are this method's, and aren't known to be a real contact's.", "properties": {}}, "notes": ["on this polar face the barrier is rough, as the potential's slope in the semiconductor's middle is followed in a straight line to the face", "every interface is clean and at 0 K; the search lets the outer 3 to 4 Å of each crystal mix, which for a reactive metal can take up most or all of the contact, as that may be only 11 Å thick", "the search is short and can miss the lowest arrangement, and the barriers have no image lowering or band bending", "the k-mesh is shifted to leave out the zone's centre, so states at a band's very edge aren't sampled; a negative barrier means that the Fermi level lies in the band, and its size is rough", "VASP supplied the band edges' small steps from the k-mesh to the true extrema, and the spin–orbit shift", "in choosing the cells, any more or less N than a stoichiometric face has was priced at whichever end of the semiconductor's range of chemical potentials favours it least", "the search could add or remove outer atoms, so the element that meets the contact needn't be the one that usually ends this face"], "caution": "Some of these results are doubtful; see the notes after them.", "electron_barrier_eV": 2.15, "hole_barrier_eV": 1.01, "hse06_band_gap_eV": 3.15, "interface_energy_J_per_m2": -1.7, "interface_energy_with_no_reservoir_J_per_m2": 1.62, "values_are": "means over the cells", "cells_without_a_result": 0, "barrier_standard_error_eV": 0.27, "barrier_standard_error_is": "from the 0.27 eV by which such a contact's cells usually scatter", "chemical_potentials_against_the_elements_eV": {"Ga": -0.65, "N": -0.65, "Ti": -0.62, "Al": -1.86, "C": -0.93}, "cells": [{"contact_face": "(0001)", "contact_strains_percent": [3.9, 3.9], "area_angstrom2": 26.4, "formula": "C11Al3Ga24N27Ti20", "electron_barrier_eV": 2.15, "hole_barrier_eV": 1.01, "interface_energy_J_per_m2": -1.7, "rough_electron_barrier_at_the_opposite_face_eV": -0.05, "depth_of_the_deepest_atom_whose_bonding_differs_from_the_bulks_angstrom": 5.2, "k_mesh": [6, 6, 1], "largest_force_eV_per_angstrom": 0.046, "relaxation_settled": true, "thickest_mixed_layer_angstrom": 1.0, "contact_atoms": 34, "contact_atoms_over_3.6_angstrom_from_the_semiconductors": 15, "structure_from_the_learned_potential": {"lattice_angstrom": [[0.0, 5.523, 0.0], [-4.783, -2.761, 0.0], [-1.076, -2.461, 39.519]], "species": ["Ti", "Ti", "Ti", "N", "C", "C", "Ti", "Ti", "Ti", "N", "N", "N", "Ga", "Ga", "Ga", "N", "N", "N", "Ga", "Ga", "Ga", "N", "N", "N", "Ga", "Ga", "Ga", "N", "N", "N", "Ga", "Ga", "Ga", "N", "N", "N", "Ga", "Ga", "Ga", "N", "N", "N", "Ga", "Ga", "Ga", "N", "N", "N", "Ga", "Ga", "Ga", "N", "Ga", "Ga", "N", "N", "Ga", "Ti", "Ti", "N", "N", "Ti", "Ti", "Ti", "C", "C", "C", "Ti", "Ti", "Ti", "C", "C", "C", "Ti", "Ti", "Ti", "Al", "Al", "Al", "Ti", "Ti", "Ti", "C", "C", "C"], "cartesian_positions_angstrom": [[-3.181, 1.819, -14.962], [-1.573, -0.92, -14.962], [-0.004, 1.842, -14.962], [-3.18, -1.847, -13.62], [0.009, 3.674, -13.615], [-1.585, 0.914, -13.614], [-1.593, 2.759, -12.686], [-4.766, -2.763, -12.685], [-3.18, -0.015, -12.684], [-1.591, 2.764, -10.695], [-4.775, -2.76, -10.695], [-3.183, -0.002, -10.695], [0.003, 1.843, -10.034], [-1.587, 4.604, -10.034], [-3.183, 1.839, -10.034], [-4.78, -0.919, -8.112], [-1.591, -0.918, -8.112], [-3.185, 1.842, -8.112], [-3.186, 0.002, -7.451], [-1.591, 2.763, -7.451], [-4.779, -2.76, -7.451], [-3.187, 0.001, -5.515], [0.001, 0.0, -5.515], [-1.592, 2.762, -5.515], [0.002, 1.842, -4.861], [-1.593, -0.92, -4.861], [-3.187, 1.842, -4.861], [0.0, 1.841, -2.917], [-1.594, -0.92, -2.917], [-3.188, 1.841, -2.917], [-3.188, 0.0, -2.277], [0.0, 0.0, -2.277], [-1.594, 2.761, -2.277], [-3.188, 0.0, -0.32], [0.0, 0.0, -0.32], [-1.594, 2.761, -0.32], [0.0, 1.841, 0.32], [-1.594, -0.92, 0.32], [-3.188, 1.841, 0.32], [0.0, 1.841, 2.277], [-1.594, -0.92, 2.277], [-3.188, 1.841, 2.277], [-3.188, 0.0, 2.917], [0.0, 0.0, 2.917], [-1.594, 2.761, 2.917], [-3.19, 0.023, 4.83], [0.016, -0.011, 4.831], [-1.636, 2.738, 4.979], [0.034, 1.81, 5.52], [-1.607, -0.876, 5.52], [-3.263, 1.8, 5.61], [-3.848, 1.463, 7.648], [-0.964, 5.041, 7.834], [-4.086, -0.593, 7.836], [-2.51, -1.351, 8.875], [-0.833, 1.271, 8.874], [-2.608, 2.176, 8.88], [-2.556, -1.396, 10.772], [-5.668, -1.53, 10.77], [-4.172, -0.756, 11.784], [-1.141, -0.487, 11.786], [-5.711, 0.376, 13.061], [-4.396, -2.426, 13.132], [-2.697, 0.155, 13.134], [-4.229, 1.23, 14.19], [-2.646, 3.953, 14.203], [-1.078, 1.239, 14.204], [-2.647, 2.145, 15.402], [-4.262, -0.627, 15.472], [-1.072, 4.893, 15.473], [-4.256, 3.06, 16.738], [-1.063, 3.057, 16.735], [-2.658, 0.291, 16.739], [-2.66, 3.971, 17.768], [-4.246, 1.22, 17.758], [-1.07, 1.218, 17.767], [-4.256, -0.62, 20.032], [-1.064, 4.895, 20.032], [-2.664, 2.135, 20.032], [-2.663, 3.975, 22.287], [-4.257, 1.214, 22.294], [-1.069, 1.213, 22.287], [-4.256, 3.052, 23.337], [-1.066, 3.056, 23.337], [-2.664, 0.295, 23.337]]}, "structure_relaxed_in_r2scan": {"lattice_angstrom": [[0.0, 5.523, 0.0], [-4.783, -2.761, 0.0], [-1.067, -2.463, 39.533]], "species": ["Ti", "Ti", "Ti", "N", "C", "C", "Ti", "Ti", "Ti", "N", "N", "N", "Ga", "Ga", "Ga", "N", "N", "N", "Ga", "Ga", "Ga", "N", "N", "N", "Ga", "Ga", "Ga", "N", "N", "N", "Ga", "Ga", "Ga", "N", "N", "N", "Ga", "Ga", "Ga", "N", "N", "N", "Ga", "Ga", "Ga", "N", "N", "N", "Ga", "Ga", "Ga", "N", "Ga", "Ga", "N", "N", "Ga", "Ti", "Ti", "N", "N", "Ti", "Ti", "Ti", "C", "C", "C", "Ti", "Ti", "Ti", "C", "C", "C", "Ti", "Ti", "Ti", "Al", "Al", "Al", "Ti", "Ti", "Ti", "C", "C", "C"], "cartesian_positions_angstrom": [[-3.183, 1.827, -14.954], [-1.578, -0.916, -14.953], [-0.005, 1.845, -14.954], [-3.181, -1.844, -13.631], [0.007, 3.679, -13.636], [-1.588, 0.917, -13.635], [-1.606, 2.769, -12.705], [-4.76, -2.753, -12.705], [-3.184, -0.023, -12.705], [-1.594, 2.762, -10.69], [-4.778, -2.76, -10.69], [-3.186, -0.004, -10.69], [-0.001, 1.842, -10.045], [-1.589, 4.603, -10.045], [-3.186, 1.837, -10.045], [-4.781, -0.921, -8.102], [-1.592, -0.921, -8.102], [-3.187, 1.84, -8.102], [-3.187, -0.001, -7.452], [-1.593, 2.761, -7.452], [-4.781, -2.762, -7.452], [-3.188, -0.0, -5.512], [0.001, -0.0, -5.512], [-1.593, 2.761, -5.512], [0.001, 1.841, -4.859], [-1.593, -0.92, -4.859], [-3.188, 1.841, -4.86], [0.0, 1.841, -2.917], [-1.594, -0.92, -2.917], [-3.188, 1.841, -2.917], [-3.188, 0.0, -2.277], [0.0, 0.0, -2.277], [-1.594, 2.761, -2.277], [-3.188, 0.0, -0.32], [0.0, 0.0, -0.32], [-1.594, 2.761, -0.32], [0.0, 1.841, 0.32], [-1.594, -0.92, 0.32], [-3.188, 1.841, 0.32], [0.0, 1.841, 2.277], [-1.594, -0.92, 2.277], [-3.188, 1.841, 2.277], [-3.188, 0.0, 2.917], [0.0, 0.0, 2.917], [-1.594, 2.761, 2.917], [-3.197, 0.013, 4.822], [0.008, -0.015, 4.822], [-1.635, 2.737, 4.963], [0.023, 1.801, 5.526], [-1.616, -0.881, 5.526], [-3.27, 1.792, 5.588], [-3.836, 1.465, 7.652], [-0.922, 5.064, 7.824], [-4.045, -0.573, 7.824], [-2.493, -1.33, 8.89], [-0.802, 1.263, 8.892], [-2.578, 2.19, 8.852], [-2.557, -1.405, 10.767], [-5.683, -1.522, 10.771], [-4.165, -0.771, 11.795], [-1.144, -0.476, 11.794], [-5.698, 0.38, 13.097], [-4.378, -2.422, 13.156], [-2.683, 0.161, 13.157], [-4.23, 1.228, 14.202], [-2.639, 3.962, 14.221], [-1.068, 1.241, 14.221], [-2.648, 2.141, 15.426], [-4.254, -0.628, 15.492], [-1.065, 4.898, 15.492], [-4.252, 3.062, 16.758], [-1.055, 3.062, 16.761], [-2.654, 0.294, 16.76], [-2.656, 3.972, 17.794], [-4.241, 1.223, 17.79], [-1.069, 1.224, 17.795], [-4.251, -0.622, 20.043], [-1.063, 4.897, 20.043], [-2.655, 2.142, 20.045], [-2.656, 3.977, 22.301], [-4.249, 1.216, 22.3], [-1.061, 1.216, 22.3], [-4.251, 3.056, 23.335], [-1.06, 3.06, 23.335], [-2.659, 0.298, 23.335]]}}], "notes_on_the_results": {"notes": ["in cell 1 the two interfaces together hold much more N than the semiconductor's formula gives, as the search could add and remove atoms; a real contact with less N to draw on could have another barrier", "a negative interface energy may mean that the two crystals gain by reacting, or may come from where a free chemical potential was put in its range. The barrier is that of the arrangements found, and another search could give a different one", "the search could add or remove atoms at the chemical potentials given, as if from a reservoir, and the interface energy includes what that gained; had the two crystals been their only source, with pure elements left over, the same cells would give 1.62 J/m², or less if those elements reacted in turn"]}, "run_times": ["structure search with the learned potential PET-MAD, 2 runs (85 to 238 atoms): 836 to 1,163 s each on 16 vCPUs (AMD EPYC).", "r²SCAN relaxation in our DFT code (85 atoms): 187 s on 16 vCPUs (Intel Xeon).", "r²SCAN single point in our DFT code (85 atoms): 355 s on 16 vCPUs (Intel Xeon)."]}